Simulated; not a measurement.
{"formula": "Sn4SF6", "space_group": "Cmc2_1", "property": "Mössbauer parameters", "of": {"nucleus": "119Sn"}, "method": {"name": "r²SCAN+rVV10", "program": "dft", "known_error": "In our tests its isomer shifts missed 27 measured ones by 0.12 mm/s on average, and its splittings were typically a quarter off, and too large for tin(II)."}, "notes": ["The parameters are for atoms at rest. Velocities are for the γ ray of 23.87 keV. The splitting has the sign of eQVzz, for the excited level's tabulated quadrupole moment Q of −132 mb (Stone, IAEA, INDC(NDS)-0833, 2021). A site's number counts its element's sites in the structure's order.", "The isomer shift is against CaSnO₃ or SnO₂, from the density at the nucleus by a straight line that is fitted to the measured shifts of 27 sites. How well it ranks similar crystals hasn't been tested.", "Spin–orbit coupling is left out, which can move the gradients at and beside Sn. In our tests it moved some heavy elements' by next to nothing, and Bi's in Bi₂Se₃ by over half.", "The remaining notes are on the crystal's structure and ground state.", "The gap of a halide in r²SCAN+rVV10 is typically 25 to 35% too narrow, by our tests."], "structure": {"cell": {"a": 8.444, "b": 12.24, "c": 8.671}, "sites": [["Sn", "4a", 0, 0.1535, 0], ["Sn", "4a", 0, 0.3185, 0.4249], ["Sn", "8b", 0.226, 0.4211, 0.893], ["S", "4a", 0, 0.3401, 0.1306], ["F", "4a", 0, 0.1447, 0.4487], ["F", "4a", 0, 0.3801, 0.7823], ["F", "8b", 0.1778, 0.1, 0.1661], ["F", "8b", 0.2479, 0.2486, 0.8909]], "relaxed_in": "r²SCAN+rVV10", "starting_structure": "a calculated one from the Materials Project"}, "values": {"sites": {"Sn1": {"isomer_shift_mm_per_s": 3.48, "quadrupole_splitting_mm_per_s": 2.5, "Vzz_1e21_V_per_m2": -30.1, "asymmetry": 0.1, "Vzz_axis": "at 76° to its shortest bond (to F)"}, "Sn2": {"isomer_shift_mm_per_s": 3.41, "quadrupole_splitting_mm_per_s": 1.94, "Vzz_1e21_V_per_m2": -21.7, "asymmetry": 0.7, "Vzz_axis": "at 67° to its shortest bond (to F)"}, "Sn3": {"isomer_shift_mm_per_s": 3.42, "quadrupole_splitting_mm_per_s": 1.51, "Vzz_1e21_V_per_m2": -17.4, "asymmetry": 0.52, "Vzz_axis": "at 28° to its shortest bond (to F)"}}, "mean_isomer_shift_mm_per_s": 3.43}, "ground_state": {"method": "r²SCAN+rVV10", "program": "dft", "energy_above_hull_meV_per_atom": 70, "magnetic_order": "none"}, "notes_on_the_results": {"notes": ["By Löwdin's projections, Sn1's valence shell holds 1.76 s and 1.36 p electrons, of which the p orbital along the axis of Vzz holds 0.69 electrons, and the two across it 0.33 each on average; Sn2's valence shell holds 1.75 s and 1.36 p electrons, of which the p orbital along the axis of Vzz holds 0.63 electrons, and the two across it 0.36 each on average; Sn3's valence shell holds 1.74 s and 1.23 p electrons, of which the p orbital along the axis of Vzz holds 0.52 electrons, and the two across it 0.35 each on average. These counts move charge from anions to cations, so they compare only between sites with like neighbours, and to about 0.03 electron. In our tests such counts followed large changes of a gradient, but not always those of about 10%. In a few test crystals an s electron was worth about +3.6 mm/s of shift, and a p electron −0.4.", "The remaining notes are on the crystal's structure and ground state.", "Another structure of this formula, one from the Materials Project in space group R3, lies 12 meV per atom below the crystal."]}, "run_times": {"this_property": ["r²SCAN+rVV10 single point with electric field gradients (22 atoms, 90 k-points): 24 s on 16 vCPUs (AMD EPYC).", "r²SCAN+rVV10 single point (22 atoms, 90 k-points): 26 s on 16 vCPUs (AMD EPYC).", "Together these used 13 vCPU-minutes."]}}